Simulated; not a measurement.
{"formula": "Ba(IO3)2·H2O", "space_group": "C2/c", "property": "relaxed structure and ground state", "method": {"name": "rVV10", "program": "VASP 6.6.1", "in_general": "The crystal is relaxed with density functional theory in VASP, a plane-wave PAW code, using rVV10, a nonlocal van der Waals functional, with spin. DFT starts from a learned potential's guess (PET-MAD or PET-OMat) where that lies near the starting structure, and from the starting structure too where the guess goes far. A few collinear magnetic orders are tried wherever a moment survives, and the relaxation keeps the starting symmetry unless such an order lowers it. All this is at 0 K, for perfectly ordered crystals, without zero-point energy, spin–orbit coupling or a Hubbard U. VASP gives the energies, forces and stresses, and our own optimiser moves the atoms and the cell, with the stress corrected for the finite cutoff."}, "values": {"volume_Å3_per_atom": 15.02, "density_g_per_cm3": 4.65, "formation_energy_eV_per_atom": -1.169, "band_gap_eV": 3.43, "least_direct_gap_eV": 3.5, "magnetic_order": "none"}, "structure": {"cell": {"a": 13.238, "b": 7.991, "c": 9.045, "beta": 131.11}, "sites": [["Ba", "4e", 0, 0.1378, 0.25], ["H", "8f", 0.0339, 0.2689, 0.8643], ["I", "8f", 0.1865, 0.4629, 0.6954], ["O", "4e", 0, 0.8008, 0.25], ["O", "8f", 0.0853, 0.341, 0.0906], ["O", "8f", 0.1447, 0.0522, 0.6341], ["O", "8f", 0.1851, 0.4079, 0.4961]], "relaxed_in": "rVV10", "starting_structure": "a measured one from the Crystallography Open Database", "before_relaxation": {"space_group": "C2/c", "cell": {"a": 13.169, "b": 7.987, "c": 9.048, "beta": 131.23}, "sites": [["Ba", "4e", 0, 0.1412, 0.25], ["H", "8f", 0.0321, 0.26, 0.8604], ["I", "8f", 0.1882, 0.4663, 0.6974], ["O", "4e", 0, 0.8015, 0.25], ["O", "8f", 0.0892, 0.343, 0.0969], ["O", "8f", 0.145, 0.0503, 0.6326], ["O", "8f", 0.1864, 0.4098, 0.5028]]}}, "measured": ["Measured at an unlisted temperature: a = 13.169 Å, b = 7.987 Å, c = 9.048 Å and β = 131.23° (Kellersohn et al., Acta Crystallographica B, 1992; COD 2100756). The relaxed volume is 0.7% larger. In the measured cell, the relaxed fractional coordinates put every atom within 0.08 Å of its measured place."], "notes_on_the_results": {"notes": ["Relaxed Ba(IO₃)₂·H₂O: space group C2/c, 24 atoms in the primitive cell, 15.02 Å³ per atom, 4.65 g/cm³", "Neighbours: Ba has 11 O at 2.69 to 3.19 Å. H has 1 O at 0.99 Å, and faces 1 O at 1.78 Å (O–H···O 163°). I has 3 O (1 at 1.83, 1 at 1.84 and 1 at 1.86 Å) [IO₃ trigonal pyramid]. O1 has 2 H at 0.99 Å (111° apart) and 1 Ba at 2.69 Å. O2 has 1 H at 1.78 Å on another atom, 1 I at 1.86 Å and 1 Ba at 2.85 Å. O3 has 1 I at 1.83 Å and 2 Ba at 2.73 and 3.12 Å. O4 has 1 I at 1.84 Å and 2 Ba at 2.91 and 3.19 Å.", "Formation energy: −1.169 eV per atom, from bcc Ba (space group Im-3m), H₂ molecules, solid I₂ (space group Cmce) and O₂ molecules.", "Magnetism: no moments survive from a start with parallel spins.", "Band gap (rVV10): 3.43 eV, indirect, from a point near k = (0, 0.54, 0) to the zone-boundary point k = (0.5, 0.5, 0). The least direct gap is 3.50 eV, at a point near k = (0.37, 0.51, 0.01). Here k is in the reciprocal axes of the conventional cell."]}, "run_times": {"this_calculation": ["VASP, rVV10 single point, 2 runs (24 atoms): 1.7 min (16 k-points, spin-polarised, light settings) and 3.0 min (4×4×4 k-mesh) on 32 vCPUs (AMD EPYC).", "The learned potential PET-OMat, finite-difference Hessian to precondition DFT's relaxation (24 atoms): 10 s on 4 vCPUs (Intel Xeon).", "VASP, rVV10 relaxation (24 atoms, 16 k-points, 5 steps): 5.2 min on 32 vCPUs (AMD EPYC).", "VASP, rVV10 single point with band energies (24 atoms, 3×3×3 k-mesh, bands at 99 k-points): 5.0 min on 32 vCPUs (Intel Xeon).", "Together these used 8.0 vCPU-hours."]}}